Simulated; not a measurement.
{"fragment": "Si2H6", "formula": "Si2H6", "covered_by": "I*, 6 in the cell, or 5.4 a nm²", "face": "Mo(321)", "about": "Part of a network of reactions for the thermal atomic layer deposition of Mo on itself. The slab was cut from the crystal at rev-vdW-DF2's lattice (a = 3.149 Å), and is 8.2 Å thick, with its lowest 45% of atoms held. It has narrow (110) terraces, between close-packed steps. In rev-vdW-DF2's tests of this slab with Cl, CO and an adatom, a finer k-mesh than the energies' moved an energy of adsorption by up to 0.02 eV (0.9%), a wider cell (where the site was the same) by 0.010 eV (0.5%), and more held layers by 0.007 eV (0.4%), where the percentages are of those energies' mean size.", "method": "Plane-wave PAW DFT in our DFT code. rev-vdW-DF2 made the structures and vibrations, from starts that learned potentials proposed, and r²SCAN+rVV10, optB88-vdW and RPBE are single points on those structures. optB88-vdW is close kin to rev-vdW-DF2, so their agreement shows little. RPBE has no dispersion, so it binds large fragments too weakly, to the slab and to each other. A star marks what is adsorbed. Energies are electronic, with no zero-point energy unless they say so. PET-MAD ran with D3 dispersion. The slab is Mo66, with its lowest 30 atoms held, in a cell of 1.11 nm² by 27.5 Å, with a dipole correction. Its k-mesh is 2×2 shifted for structures and 3×3 for energies, which are extrapolated from a Gaussian smearing of 0.2 eV. Each energy had a search for lower electronic states. rev-vdW-DF2's also tested for a magnet, and the other methods have spin only where it found one. In a bond or a structure the slab's atoms are marked (s) and the layer's (l), and z is from the slab's highest atom under the layer alone. Atoms count as bonded within 1.22 times the sum of their covalent radii plus 0.1 Å, and hollows of different stacking aren't told apart. Wavenumbers are with the slab held still, so by the reduced mass the stretch of a bond to one of its atoms is too low, by up to about half where that atom is much the lighter. The layer is held still too, so the stretch of a heavy atom's bond to one of its light atoms can be several times too low. The layer's copies are spectators, and whatever the equation names is added to them. Every structure has that same count, which stay whole on the slab but are arranged anew, and its energy is taken against the layer alone, as its own search arranged it, which needn't be the lowest way. What is added can squeeze the spectators into the rest of a small cell, which can cost more than on a wide face at this coverage. Only a metal atom that is added, bare or in a complex, may bond to spectators, and not if one of its ligands is their like. Any other bond to one counts as another species, and so as another step. Whether such a layer would form, or last at a process's temperature, isn't tested here.", "the_layer_alone_in_rev-vdW-DF2": {"copies_by_their_bonds": {"I to 3 Mo": 3, "I to 2 Mo": 3}}, "known_errors": ["Against 9 binding energies of H, O and small molecules on Ru, Rh and Ir, derived from measurements, the mean absolute error was 0.33 eV (29% of the mean size) in rev-vdW-DF2, 0.49 (43%) in r²SCAN+rVV10, 0.33 (29%) in optB88-vdW and 0.29 (25%) in RPBE. In rev-vdW-DF2, all of them were too strong. RPBE's error is mostly that of NH₃ and two alkanes, which it binds too weakly or not at all. In rev-vdW-DF2, 7 differences between them of over 0.2 eV (0.61 on average) were 25% off, and 100% had the right sign. So rev-vdW-DF2 missed our pass mark (0.2 eV and 25%, with differences under 50% off and 85% right in sign). Trends between faces are barely tested. No measured case had a halogen, a precursor or a large ligand, or was on Mo or a compound.", "That check is of clean faces. Among spectators only two values were checked, water's binding among O on Ru and CO's barrier to burning among O on Rh (with 0.44 of a layer, against the measured 0.5), and the mean absolute error was 0.18 eV (20% of the mean size) in rev-vdW-DF2, 0.33 (37%) in r²SCAN+rVV10, 0.18 (21%) in optB88-vdW and 0.27 (30%) in RPBE. These are too few for a pass.", "A lower arrangement may exist. A fragment that is no step's reactant has seldom had such a start.", "Of 161 random states and tops on covered faces, a search twice as long from another seed found one lower by over 0.1 eV for 29 (18%), by 1.12 eV at most, and only a higher one for 25. It found one for 1 of the 2 that had none.", "In 14 random cases with no spin in the narrower cells, VASP's r²SCAN+rVV10 gave the saddles' heights over their two ends within 0.008 eV of this program's on average (1.0% of their mean size), and 0.04 eV at worst."], "search": "The learned potential PET-MAD relaxed 56 starts, and then 48 changes to the lowest. The starts brought the free molecule down onto the layer or into a hole in it, so a lower form may lie behind a barrier. One more had DFT's state on the clean face, held while the spectators settled. Some were set aside, as it broke up (24 starts); it bonded to a spectator (1 start). Another learned potential relaxed the lowest again. DFT relaxed 6 of the proposed structures.", "reaction": "Si2H6(g) → Si2H6*", "its_energy_eV": {"covered": {"rev-vdW-DF2": -1.08, "r²SCAN+rVV10": -1.34, "optB88-vdW": -0.72, "RPBE": 0.45, "range": "1.79 eV, 199% of their mean size (0.62 eV without RPBE)", "signs": "differ, but only by RPBE's"}, "clean": {"rev-vdW-DF2": -2.76, "r²SCAN+rVV10": -3.17, "optB88-vdW": -2.53, "RPBE": -1.87}}, "rise_from_the_clean_face_eV": {"rev-vdW-DF2": 1.68, "r²SCAN+rVV10": 1.83, "optB88-vdW": 1.81, "RPBE": 2.32, "range": "0.64 eV, 34% of their mean size (0.15 eV without RPBE)", "signs": "agree"}, "entrance": "PET-MAD pressed the molecule through the layer onto the slab and lifted it off in several ways, and DFT relaxed only the highest point of the lowest one or two, with the height of its centre held and springs that keep its bonds from stretching far, which can raise it. A point whose layer then moved by over 0.8 Å is passed over, so the easiest way in may be lower. It lay 5.4 Å from the slab, and at -0.13 eV against the free molecule in rev-vdW-DF2. So no clear barrier over the gas was seen, but the potential may hide one further in.", "in_rev-vdW-DF2": {"bonded": "Si to 4 Mo; H to 1 Mo (×2); Si to 1 Mo; H to 2 Mo", "bonded_on_the_clean_face": "Si to 3 Mo; H to 1 Mo (×2); Si to 1 Mo; H to 2 Mo", "bonds_to_the_slab_Å": {"Si1–Mo(s)": [2.54, 2.55, 2.93, 3.03], "H2–Mo(s)": [1.83], "H4–Mo(s)": [1.84], "Si5–Mo(s)": [2.59], "H6–Mo(s)": [1.88, 2.09]}, "own_bonds_Å": {"Si1–H2": 1.72, "Si1–H3": 1.5, "Si1–H4": 1.72, "Si1–Si5": 2.4, "Si5–H6": 1.74, "Si5–H7": 1.5, "Si5–H8": 1.5}, "bader_charge_e": -0.7, "bader_charges_e": {"Si1": 1.23, "H2": -0.51, "H3": -0.6, "H4": -0.53, "Si5": 1.5, "H6": -0.51, "H7": -0.64, "H8": -0.64}, "work_function_eV": {"the_layer_alone": 4.39, "with_it": 4.41}, "wavenumbers_cm-1": "97 107 191 216 262 329 412 429 477 487 528 600 663 680 902 945 1059 1157 1357 1473 1495 2062 2110 2137", "to_the_nearest_spectators_Å": ["H8–I(l) 3.36", "H6–I(l) 3.41", "Si5–I(l) 3.66"], "structure_Å": "Si1 0.00 0.00 1.49; H2 -1.57 -0.32 0.88; H3 -0.04 -1.09 2.52; H4 1.66 0.31 1.79; Si5 -0.83 1.99 2.53; H6 -1.11 3.37 1.50; H7 -0.04 2.58 3.66; H8 -2.23 1.76 2.99; Mo(s) -1.07 0.15 -0.82; Mo(s) 0.94 -1.68 -0.85; Mo(s) -0.17 2.56 0.08; Mo(s) 1.97 0.67 0.01; Mo(s) -2.08 4.39 -0.04; I(l) -4.93 1.04 1.12; I(l) -0.97 6.75 1.13; I(l) 2.07 3.84 1.26"}, "doubts": ["Some of these results are doubtful; see the notes after them."], "notes_on_the_results": {"doubts": ["In rev-vdW-DF2 3 of 6 starts of Si2H6* didn't stay as they were. The lowest of those became 2 SiH2* + 2 H*, 1.80 eV below the given state, which may be short-lived.", "On PET-MAD 25 of 56 starts of Si2H6* broke up, so it may split where it reaches the slab, as most of those starts put it in a ready hole in the layer. Its state is only the lowest that stayed whole.", "In rev-vdW-DF2 2 of 3 starts of Si2H6* on the clean face didn't stay as they were. The lowest of those became 2 SiH* + 4 H*, 3.87 eV below the given state, which may be short-lived.", "On PET-MAD 40 of 40 starts of Si2H6* on the clean face broke up, so it may split as it lands. Its state is only the lowest that stayed whole."]}, "run_times": ["a search for a fragment's layers with the learned potential PET-MAD (78 atoms): 1,413 s on 16 vCPUs (AMD EPYC).", "anneals by molecular dynamics, and relaxations with a learned potential, and not DFT (72 atoms): 88 s on one shared H100.", "relaxations with a learned potential, and not DFT, 2 runs (72 to 80 atoms): 1 to 2 s each on one shared H100.", "rev-vdW-DF2 relaxation of a slab in our DFT code, 11 runs (72 to 80 atoms): 96 to 646 s each on 16 vCPUs (AMD EPYC, Intel Xeon).", "rev-vdW-DF2 single point on a slab in our DFT code, with a search for lower electronic states, 7 runs (72 to 80 atoms): 36 to 755 s each on 16 vCPUs (AMD EPYC, Intel Xeon).", "a search for a fragment's poses with the learned potential PET-MAD (74 atoms): 221 s on 16 vCPUs (AMD EPYC).", "a search for a fragment's poses among spectators with the learned potential PET-MAD (80 atoms): 741 s on 16 vCPUs (Intel Xeon).", "a search for spectators' places around a held fragment with the learned potential PET-MAD (80 atoms): 68 s on 16 vCPUs (AMD EPYC).", "r²SCAN+rVV10 single point on a slab in our DFT code, with a search for lower electronic states, 4 runs (72 to 80 atoms): 217 to 445 s each on 16 vCPUs (AMD EPYC, Intel Xeon).", "optB88-vdW single point on a slab in our DFT code, with a search for lower electronic states, 4 runs (72 to 80 atoms): 56 to 93 s each on 16 vCPUs (AMD EPYC).", "RPBE single point on a slab in our DFT code, with a search for lower electronic states, 4 runs (72 to 80 atoms): 72 to 165 s each on 16 vCPUs (AMD EPYC, Intel Xeon).", "rev-vdW-DF2 force constants of an adsorbate by finite differences in our DFT code, 2 runs (80 atoms): 347 to 360 s each on 16 vCPUs (AMD EPYC).", "rev-vdW-DF2 relaxation with a molecule's height held in our DFT code, with the learned potential PET-MAD choosing the steps, 2 runs (80 atoms): 74 to 92 s each on 16 vCPUs (AMD EPYC)."]}